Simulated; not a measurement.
{"formula": "Cu3Ag", "space_group": "Pm-3m", "property": "barrier to an atom's migration", "of": {"atom": "Cu", "mechanism": "vacancy", "path": "the easiest"}, "method": {"name": "r²SCAN in a supercell, on paths from nudged elastic bands in the learned potential PET-MAD", "program": "The DFT code, with UPET 0.3.1 and ASE 3.30 for the paths", "known_error": "For vacancies in eight pure metals in our tests, plain r²SCAN missed measured barriers by 0.12 eV on average."}, "notes": ["The barrier is the least energy, above the lowest form of one isolated vacancy, at which the hops that were found join into an endless path. The energy to make the vacancy, its binding to other defects, and zero-point motion are left out.", "The supercell has 64 atoms and repeats every 10.5 Å, with the crystal's lattice held. The vacancy is neutral, since the crystal is a metal.", "The potential's own values, the neighbours at the saddle and the size corrections come from structures that the learned potential PET-MAD relaxed and DFT didn't. The potential was trained on r²SCAN.", "For the vacancy and the saddle, DFT's energy is that of a structure which the potential relaxed and DFT didn't, since DFT's forces on it were already small. Only hops between Cu's own sites were tried, though in an alloy a path through another element's may be lower.", "Each energy has its own size correction, for the strain between the defect and its periodic copies, which the potential finds in a cell of 256 atoms.", "Fixed settings of the search for hops, unless a run says otherwise: BFGS relaxes the defect's forms to 0.015 eV/Å or for 150 steps, whichever comes first. A band starts with 5 to 9 images between its ends, and has springs of 1 eV/Å² and the improved tangent. FIRE moves it to 0.3 eV/Å or for 25 steps, and then, with its top image climbing and looser limits for the others, to 0.04 eV/Å or for 80 steps. A band that passes a resting place is split there. A top image that hasn't settled is then moved on its own, by BFGS. A hop is given up if its ends relax to other places, if over 0.12 eV/Å is left on its top image, or if an atom jumps over 2.2 Å between images. In a larger cell BFGS relaxes each form and saddle to 0.01 eV/Å or for 110 steps, with a saddle kept from moving along its band. Any band still running 120 minutes into the search is stopped, and so is any relaxation at 180 minutes.", "Fixed settings of DFT's correction of a hop: it takes up to 10 quasi-Newton steps, which start from the potential's force constants and move no atom over 0.2 Å. They end once the next is predicted to change the energy by under 0.02 eV, or 0.06 after the last that is allowed, and that change is added. A saddle whose first forces reach 0.15 eV/Å (rms) is also tested by a step off it, if any step is left."], "caution": "Some of these results are doubtful; see the notes after them.", "structure": {"cell": {"a": 3.727}, "sites": [["Cu", "3c", 0, 0.5, 0.5], ["Ag", "1a", 0, 0, 0]], "relaxed_in": "r²SCAN", "starting_structure": "an ordered model of a disordered alloy, made by putting other elements into a structure from the Materials Project or the Crystallography Open Database and relaxing it with the learned potential PET-OMat"}, "values": {"barrier_eV": 0.59, "path_crosses_the_crystal": "in all three directions", "hops_calculated_in_DFT": [{"between": "two Cu sites", "length_Å": 2.64, "direction": "along ⟨110⟩", "saddle_above_the_lowest_form_eV": 0.59}], "neighbours_of_the_moving_atom": {"at_the_limiting_saddle": "4 Cu at 2.37 to 2.55 Å and 2 Ag at 2.55 Å", "nearest_other_atom_there": "Ag at 3.21 Å", "nearest_Cu_there_had_they_not_moved": "2.05 to 2.55 Å", "nearest_Cu_when_it_is_on_its_lattice_site": "8 at 2.64 Å"}, "size_correction_in_the_barrier_eV": 0.0, "by_the_learned_potential_alone": {"barrier_eV": 0.58, "energies_along_the_limiting_hop_without_size_correction_eV": [0.0, 0.18, 0.44, 0.57, 0.44, 0.18, 0.0], "limiting_hop_bows_by_Å": 0.4}}, "ground_state": {"method": "r²SCAN", "program": "dft", "energy_above_hull_meV_per_atom": 101, "magnetic_order": "none"}, "notes_on_the_results": {"notes": ["On the potential's vacancy and saddle, r²SCAN found forces of 0.02 eV/Å (rms), so small that the energy to be gained by relaxing was only estimated.", "In the supercell the potential has 0.57 eV for the saddle that limits its own easiest path, and on the same structures, with no atom moved, a second potential, PET-OMat, has 0.59 eV.", "The search follows a limited number of forms and hops, and can miss a lower path. Of 3 candidate hops, 1 was followed to a saddle.", "The remaining notes are on the crystal's structure and ground state.", "Another structure of this formula, one from OQMD in space group P4/nmm, lies 43 meV per atom below the crystal."]}, "run_times": {"this_property": ["The learned potential PET-MAD, relaxations and nudged elastic bands for a vacancy's hops (63 atoms, at least 1 path, minima and saddles relaxed again with 255 atoms): 65 s on 16 vCPUs (Intel Xeon).", "The learned potential PET-MAD, finite-difference Hessian to precondition DFT's steps, 2 runs (63 atoms): 48 to 50 s each on 4 vCPUs (Intel Xeon).", "r²SCAN single point, 2 runs (63 atoms, 4×4×4 k-mesh): 42 to 99 s each on 16 vCPUs (AMD EPYC).", "Together these used 61 vCPU-minutes."]}}